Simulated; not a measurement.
{"formula": "ZrFe4Sb", "space_group": "F-43m", "property": "electric field gradients and quadrupole couplings", "method": {"name": "r²SCAN", "program": "dft", "known_error": "In our tests on 74 crystals, none a known magnet or with a U, 83 quadrupole couplings lay typically 10% from the measured ones, but small ones can be far off, and in four salts with nearly degenerate d orbitals Fe's Mössbauer splittings were mostly 1.6 to 3 times too large."}, "notes": ["The gradients are for atoms at rest. Vzz is the tensor's principal value of largest size.", "Spin–orbit coupling is left out, which can move the gradients at and beside Sb. In our tests it moved some heavy elements' by next to nothing, and Bi's in Bi₂Se₃ by over half.", "The gradients are those of the magnetic state, whose order, uneven filling of the orbitals or slight distortion can give a site a gradient or an asymmetry that the structure's symmetry forbids. Where it makes a site's atoms differ, the largest is given.", "The remaining notes are on the crystal's structure and ground state.", "r²SCAN puts the magnetic metals Cr, Fe and Co too low in energy beside many of their compounds, so one that has been made can seem unstable, most of all where that element is among its competing phases.", "r²SCAN can give a metal moments that are too large, or that the real one lacks, and can choose the wrong order."], "structure": {"cell": {"a": 7.076}, "sites": [["Zr", "4a", 0, 0, 0], ["Fe", "16e", 0.6257, 0.6257, 0.6257], ["Sb", "4c", 0.25, 0.25, 0.25]], "relaxed_in": "r²SCAN", "starting_structure": "a calculated one from the Alexandria database"}, "values": {"sites": {"Zr": {"Vzz_1e21_V_per_m2": 0.0}, "Fe": {"Vzz_1e21_V_per_m2": -9.94, "asymmetry": 0.0, "Vzz_axis": "along ⟨111⟩"}, "Sb": {"Vzz_1e21_V_per_m2": 0.0}}}, "ground_state": {"method": "r²SCAN", "program": "dft", "energy_above_hull_meV_per_atom": 130, "magnetic_order": "ferrimagnetic"}, "notes_on_the_results": {"notes": ["Among the atoms of Fe, Vzz lies along 4 different directions.", "By Löwdin's projections, Fe's d orbitals hold 6.79 electrons, and dxy + dx²−y² − (dxz + dyz)/2 − dz² is −0.14, with z along the axis of Vzz. These counts move charge from anions to cations, so they compare only between sites with like neighbours, and to about 0.03 electron. A positive imbalance makes Vzz more positive, but uneven p orbitals, which aren't counted, often outweigh it."]}, "run_times": {"this_property": ["r²SCAN single point with electric field gradients, 2 runs (6 atoms, spin-polarised): 50 s (13×13×13 k-mesh) and 2.8 min (16×16×16 k-mesh) on 4 vCPUs.", "r²SCAN single point (6 atoms, 1,024 k-points, spin-polarised): 33 s on 4 vCPUs (AMD EPYC).", "Together these used 17 vCPU-minutes."]}}